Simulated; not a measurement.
{"molecule": "CoCp(CNMe)", "what": "How (cyclopentadienyl)(methyl isocyanide)cobalt ionises, takes up an electron and breaks into ions, in the gas", "formula": "C7H8CoN", "ligands": {"Cp": "cyclopentadienyl", "CNMe": "methyl isocyanide"}, "about": "Each species is calculated as one molecule in vacuum, in its lowest form found. Molecules are chosen to fill series, and some have never been made.", "series": ["The ions of MCp(CNMe), in the gas", "The ions of CoCpL (L neutral), in the gas", "Ions by the loss of Cp from MCp(CNMe), in the gas", "Ions by the loss of Cp from CoCpL (L neutral), in the gas", "Ions by the loss of CNMe from MCp(CNMe), in the gas", "Ions by the loss of L from CoCpL (L neutral), in the gas"], "method": {"program": "PySCF 2.15.1, with density fitting. Our own code converges most of its orbitals, by direct minimisation, moves the atoms, and does some of its sums in a faster order.", "structures": "Relaxed in ωB97X-D3(BJ) and def2-TZVP (def2-SVP on C and H past 12 atoms), with core potentials beyond Kr, and with diffuse s and p functions for an anion. Differences of its forces gave the harmonic vibrations. Hirshfeld's charges and spins rest on spherical, spin-restricted Hartree–Fock atoms in their ground configurations, with fractional fillings.", "search": "A neutral's shapes, conformers and spins were searched with the learned potential OrbMol-v2, and then with DFT. Each ion was relaxed in its likely spins, first in def2-SVP, from the neutral's structure, from forms that the potential proposed and, with up to 8 atoms, from stretched and bent ones. It's the lowest form that any start reached, even if its bonds changed. Other isomers weren't searched for, and may lie lower.", "energies": "Differences of single points on those structures, with all electrons and scalar relativity (X2C), in x2c-TZVPPall with diffuse s, p and d functions (on H, x2c-TZVPall with a diffuse s). Each electronic state is the lowest found in ωB97X-D3(BJ), and the other methods start from it. Open shells are unrestricted, and so is a singlet where that was found to lower it. The main method is ωB97M-V, whose VV10 term is added after convergence, and B2GP-PLYP is a double hybrid. Each species has the spin that is lowest in ωB97M-V, unless all three other functionals put another lower. PBE0, and r²SCAN more so, tend to spread a hole or an extra electron too widely, which makes such ions too stable. An anion counts only if it holds its electron, in ωB97M-V and at its own structure, since the energy of one that doesn't depends on the basis.", "shared_terms": "Every method's value includes the same spin–orbit shift, from two-component X2C with Boettger's screening, in a split-valence basis, with 30% exact and 70% non-collinear Slater exchange, whose spin part is scaled where a transition metal's spin would otherwise change. In tests that scaling itself lowered a state by up to 0.14 eV (2% of an ionisation energy), and which states had it isn't recorded. The shift can also miss much of a degenerate level's lowering, which matters most in small radicals of heavy metals. Adiabatic values and thresholds are for 0 K, with the same unscaled zero-point energies. Vertical ones have none. An affinity is positive where the anion lies below the neutral.", "neutrals_whose_search_was_refined_in_PBE0-D3(BJ)_in_dft": ["CoCp(CNMe)", "Cp", "CoCp", "CNMe"]}, "checks_against_measurements": ["On 24 measured vertical ionisation energies of transition metals' compounds (d⁰ and d¹⁰ halides and oxides, metallocenes and two carbonyls), ωB97M-V is off by a mean of 0.22 eV (2.3%), which passes the limit of 5% that was set beforehand, as do its trends. Its mean signed error is -0.7%, and its largest is 0.64 eV. Its differences between related molecules are 32% off, and 27 of the 30 that are clearly not zero have the right sign. The other methods' mean errors are PBE0-D3(BJ) 3.5% on 24, r²SCAN-D4 4.2% on 24, B2GP-PLYP-D3(BJ) 4.2% on 24, CCSD(T) 1.6% on 16.", "On 23 measured adiabatic ionisation energies of transition metals' compounds (small oxides, carbonyls, Cp compounds and three monofluorides), ωB97M-V is off by a mean of 0.22 eV (2.9%), which passes the limit of 5% that was set beforehand, as do its trends. It had no case like this one, so this counts as unchecked.", "On 36 measured adiabatic electron affinities of transition metals' compounds (mostly oxides and carbonyls, with only two halides), ωB97M-V is off by a mean of 0.20 eV (9.8%), which passes the limit of 12% that was set beforehand, as do its trends. It had no case like this one, so this counts as unchecked.", "On 14 measured vertical detachment energies (two thirds of them of metal halides' closed-shell anions), ωB97M-V is off by a mean of 0.13 eV (2.7%), but that is too few to judge. It gave no value for 1 more. Its mean signed error is -2.0%, and its largest is 0.22 eV. Its differences between related molecules are 17% off, and 5 of the 5 that are clearly not zero have the right sign. The other methods' mean errors are PBE0-D3(BJ) 11.1% on 14, r²SCAN-D4 15.0% on 14, B2GP-PLYP-D3(BJ) 5.4% on 14, CCSD(T) 1.2% on 14.", "On 16 measured thresholds of dissociative ionisation (of halomethanes, three hydrides and three carbonyls), ωB97M-V is off by a mean of 0.25 eV (2.1%), which passes the limit of 3% that was set beforehand, as do its trends. It had no case like this one, so this counts as unchecked.", "Vertical affinities and the other thresholds have no check of their own."], "check_of_the_search": "120 of these molecules, of up to 25 atoms, were drawn at random and calculated again from other starts, with twice the search. Of 63 main-group ones, 59 kept their ionisation energies and adiabatic affinity within 0.05 eV (about 0.5% of an ionisation energy), and in 1 a value changed by over 0.2 eV or only one search found the ion. Of 57 with a transition metal, 54 kept their ionisation energies and adiabatic affinity within 0.05 eV (about 0.5% of an ionisation energy), and in none a value changed by over 0.2 eV or only one search found the ion.", "check_in_a_second_code": "Psi4 1.11 repeated ωB97M-V's single points for 56 small molecules drawn at random, from its own first guess and with no search for the electronic state. Of 99 adiabatic ionisation energies and affinities, 88 agree within 0.02 eV (about 0.2% of an ionisation energy, or 1% of an affinity), and 9 differ by over 0.1 eV. In 8 of those Psi4's total energies are the higher, as they would be if it stopped in a higher state. The median difference is 0.3 meV. ", "doubts": ["Some of these results are doubtful; see the notes after them."], "ionisation": {"vertical_ionisation_energy": {"eV": {"ωB97M-V": 6.19, "PBE0-D3(BJ)": 6.17, "r²SCAN-D4": 6.39, "B2GP-PLYP-D3(BJ)": 6.71}, "agreement": "They agree on its sign, and span 0.54 eV (9% of ωB97M-V's).", "of_which_eV": {"spin–orbit": 0.0}}, "adiabatic_ionisation_energy": {"eV": {"ωB97M-V": 6.03, "PBE0-D3(BJ)": 6.08, "r²SCAN-D4": 6.39, "B2GP-PLYP-D3(BJ)": 6.59}, "agreement": "They agree on its sign, and span 0.56 eV (9% of ωB97M-V's).", "of_which_eV": {"zero-point": 0.03, "spin–orbit": 0.0}}, "the_ion's_relaxation_from_the_neutral's_structure_in_ωB97M-V_eV": -0.19, "the_orbital_that_is_emptied_in_ωB97M-V": {"percent_on": {"Co 3d": 94, "C 2p": 5}, "rms_radius_Å": 0.9, "without_that_electron_it_is_a": "quartet"}}, "attachment": {"adiabatic_electron_affinity": {"eV": {"ωB97M-V": 0.45, "PBE0-D3(BJ)": 0.46, "r²SCAN-D4": 0.71, "B2GP-PLYP-D3(BJ)": 0.28}, "agreement": "They agree on its sign, and span 0.43 eV (96% of ωB97M-V's).", "of_which_eV": {"zero-point": 0.09, "spin–orbit": 0.0}}, "anion's_vertical_detachment_energy": {"eV": {"ωB97M-V": 0.94, "PBE0-D3(BJ)": 0.91, "r²SCAN-D4": 1.08, "B2GP-PLYP-D3(BJ)": 1.6}, "agreement": "They agree on its sign, and span 0.69 eV (73% of ωB97M-V's).", "of_which_eV": {"spin–orbit": -0.01}}, "the_extra_electron's_orbital_in_the_relaxed_anion_in_ωB97M-V": {"percent_on": {"Co 3d": 76, "Co 4s": 11, "C 2p": 7}, "rms_radius_Å": 1.3, "without_that_electron_it_is_a": "triplet"}, "notes": ["At the neutral's structure, CoCp(CNMe)⁻ isn't bound in these calculations, so no vertical affinity is given.", "With its dipole of 5.4 D in ωB97M-V, the neutral may hold an electron very weakly at its own structure, farther out than these bases reach."]}, "breaking": {"a_threshold_is": "The least energy that an electron has to bring, for two parts at rest in their lowest forms. An ion can appear later than that, since no barrier or rate of breaking is calculated, and attachment happens only at the molecule's resonances, which aren't calculated either. A negative threshold means that the step gives out energy. To break a bond into neutrals or an ion pair, an electron usually has to excite the molecule first, which can take several eV more than the energy given. Only the breaks that are listed were calculated, and another, such as one within a ligand or the loss of H2 or HX, may need less.", "breaks": [{"parts": [{"species": "Co(CNMe)", "name": "(methyl isocyanide)cobalt", "spins": {"Co(CNMe)": "doublet", "Co(CNMe)⁺": "triplet", "Co(CNMe)⁻": "triplet"}, "in_ωB97M-V_eV": {"adiabatic ionisation energy": 5.48, "adiabatic electron affinity": 0.32}}, {"species": "Cp", "name": "cyclopentadienyl radical", "spins": {"Cp": "doublet", "Cp⁺": "triplet", "Cp⁻": "singlet"}, "in_ωB97M-V_eV": {"adiabatic ionisation energy": 8.32, "adiabatic electron affinity": 1.78}}], "thresholds": [{"bond dissociation energy at 0 K": "CoCp(CNMe) → Co(CNMe) + Cp", "eV": {"ωB97M-V": 3.81, "PBE0-D3(BJ)": 3.8, "r²SCAN-D4": 3.86, "B2GP-PLYP-D3(BJ)": 4.08}, "agreement": "They agree on its sign, and span 0.28 eV (7% of ωB97M-V's).", "of_which_eV": {"zero-point": -0.17, "spin–orbit": 0.0}}, {"dissociative ionisation": "e⁻ + CoCp(CNMe) → Co(CNMe)⁺ + Cp + 2 e⁻", "eV": {"ωB97M-V": 9.29, "PBE0-D3(BJ)": 9.43, "r²SCAN-D4": 9.88, "B2GP-PLYP-D3(BJ)": 9.61}, "agreement": "They agree on its sign, and span 0.59 eV (6% of ωB97M-V's).", "of_which_eV": {"zero-point": -0.15, "spin–orbit": 0.0}, "dissociation_energy_of_CoCp(CNMe)⁺_into_these_in_ωB97M-V_eV": 3.26}, {"dissociative ionisation": "e⁻ + CoCp(CNMe) → Co(CNMe) + Cp⁺ + 2 e⁻", "eV": {"ωB97M-V": 12.13, "PBE0-D3(BJ)": 12.05, "r²SCAN-D4": 12.05, "B2GP-PLYP-D3(BJ)": 12.26}, "agreement": "They agree on its sign, and span 0.21 eV (2% of ωB97M-V's).", "of_which_eV": {"zero-point": -0.09, "spin–orbit": 0.0}, "dissociation_energy_of_CoCp(CNMe)⁺_into_these_in_ωB97M-V_eV": 6.1}, {"dissociative attachment": "e⁻ + CoCp(CNMe) → Co(CNMe)⁻ + Cp", "eV": {"ωB97M-V": 3.5, "PBE0-D3(BJ)": 3.33, "r²SCAN-D4": 3.23, "B2GP-PLYP-D3(BJ)": 4.36}, "agreement": "They agree on its sign, and span 1.13 eV (32% of ωB97M-V's).", "of_which_eV": {"zero-point": -0.21, "spin–orbit": -0.01}, "dissociation_energy_of_CoCp(CNMe)⁻_into_these_in_ωB97M-V_eV": 3.95}, {"dissociative attachment": "e⁻ + CoCp(CNMe) → Co(CNMe) + Cp⁻", "eV": {"ωB97M-V": 2.03, "PBE0-D3(BJ)": 2.07, "r²SCAN-D4": 2.17, "B2GP-PLYP-D3(BJ)": 2.24}, "agreement": "They agree on its sign, and span 0.21 eV (10% of ωB97M-V's).", "of_which_eV": {"zero-point": -0.17, "spin–orbit": 0.0}, "dissociation_energy_of_CoCp(CNMe)⁻_into_these_in_ωB97M-V_eV": 2.48}, {"ion pair": "e⁻ + CoCp(CNMe) → Co(CNMe)⁺ + Cp⁻ + e⁻", "eV": {"ωB97M-V": 7.51, "PBE0-D3(BJ)": 7.69, "r²SCAN-D4": 8.19, "B2GP-PLYP-D3(BJ)": 7.77}, "agreement": "They agree on its sign, and span 0.68 eV (9% of ωB97M-V's).", "of_which_eV": {"zero-point": -0.15, "spin–orbit": 0.0}}]}, {"parts": [{"species": "CoCp", "name": "(cyclopentadienyl)cobalt", "spins": {"CoCp": "triplet", "CoCp⁺": "quartet", "CoCp⁻": "quartet"}, "in_ωB97M-V_eV": {"adiabatic ionisation energy": 6.74, "adiabatic electron affinity": 0.65}}, {"species": "CNMe", "name": "methyl isocyanide", "spins": {"CNMe": "singlet", "CNMe⁺": "doublet", "CNMe⁻": "doublet"}, "in_ωB97M-V_eV": {"adiabatic ionisation energy": 11.43, "adiabatic electron affinity, to CNMe⁻ (as loosely held pieces)": -0.23}, "notes": ["CNMe⁻ has 1 stretched or broken N–C bond (3.40 Å). Without the long bond, its pieces are CN (Hirshfeld charge -0.92) and CH3 (Hirshfeld charge -0.08).", "In the search's def2-SVP, the lowest form with the neutral's bonds is a doublet 0.9 eV higher, which may not be a minimum."]}], "thresholds": [{"bond dissociation energy at 0 K": "CoCp(CNMe) → CoCp + CNMe", "eV": {"ωB97M-V": 1.84, "PBE0-D3(BJ)": 2.12, "r²SCAN-D4": 2.53, "B2GP-PLYP-D3(BJ)": 2.23}, "agreement": "They agree on its sign, and span 0.69 eV (37% of ωB97M-V's).", "of_which_eV": {"zero-point": -0.11, "spin–orbit": 0.0}}, {"dissociative ionisation": "e⁻ + CoCp(CNMe) → CoCp⁺ + CNMe + 2 e⁻", "eV": {"ωB97M-V": 8.57, "PBE0-D3(BJ)": 8.77, "r²SCAN-D4": 9.25, "B2GP-PLYP-D3(BJ)": 9.28}, "agreement": "They agree on its sign, and span 0.71 eV (8% of ωB97M-V's).", "of_which_eV": {"zero-point": -0.06, "spin–orbit": 0.0}, "dissociation_energy_of_CoCp(CNMe)⁺_into_these_in_ωB97M-V_eV": 2.54}, {"dissociative ionisation": "e⁻ + CoCp(CNMe) → CoCp + CNMe⁺ + 2 e⁻", "eV": {"ωB97M-V": 13.27, "PBE0-D3(BJ)": 13.31, "r²SCAN-D4": 13.6, "B2GP-PLYP-D3(BJ)": 13.49}, "agreement": "They agree on its sign, and span 0.33 eV (2% of ωB97M-V's).", "of_which_eV": {"zero-point": -0.11, "spin–orbit": 0.0}, "dissociation_energy_of_CoCp(CNMe)⁺_into_these_in_ωB97M-V_eV": 7.24}, {"dissociative attachment": "e⁻ + CoCp(CNMe) → CoCp⁻ + CNMe", "eV": {"ωB97M-V": 1.18, "PBE0-D3(BJ)": 1.32, "r²SCAN-D4": 1.53, "B2GP-PLYP-D3(BJ)": 1.45}, "agreement": "They agree on its sign, and span 0.35 eV (30% of ωB97M-V's).", "of_which_eV": {"zero-point": -0.17, "spin–orbit": 0.0}, "dissociation_energy_of_CoCp(CNMe)⁻_into_these_in_ωB97M-V_eV": 1.64}, {"dissociative attachment": "e⁻ + CoCp(CNMe) → CoCp + CNMe⁻ (as loosely held pieces)", "eV": {"ωB97M-V": 2.07, "PBE0-D3(BJ)": 2.44, "r²SCAN-D4": 2.63, "B2GP-PLYP-D3(BJ)": 2.4}, "agreement": "They agree on its sign, and span 0.56 eV (27% of ωB97M-V's).", "of_which_eV": {"zero-point": -0.37, "spin–orbit": 0.0}, "dissociation_energy_of_CoCp(CNMe)⁻_into_these_in_ωB97M-V_eV": 2.52}, {"ion pair": "e⁻ + CoCp(CNMe) → CoCp⁺ + CNMe⁻ (as loosely held pieces) + e⁻", "eV": {"ωB97M-V": 8.81, "PBE0-D3(BJ)": 9.08, "r²SCAN-D4": 9.35, "B2GP-PLYP-D3(BJ)": 9.46}, "agreement": "They agree on its sign, and span 0.65 eV (7% of ωB97M-V's).", "of_which_eV": {"zero-point": -0.32, "spin–orbit": 0.0}}]}], "notes": ["In ωB97M-V the lowest dissociative ionisation here is e⁻ + CoCp(CNMe) → CoCp⁺ + CNMe + 2 e⁻, at 8.57 eV. It's the lowest in the other methods too.", "In ωB97M-V the lowest dissociative attachment here is e⁻ + CoCp(CNMe) → CoCp⁻ + CNMe, at 1.18 eV. It's the lowest in the other methods too."]}, "structures": [{"species": "CoCp(CNMe)", "spin": "triplet", "⟨S²⟩_in_ωB97M-V": 2.03, "spins_relaxed": ["singlet", "triplet"], "in_ωB97X-D3(BJ)": {"parts": [{"part": "Co", "count": 1, "Hirshfeld_charge_e": 0.1, "Hirshfeld_spin": 1.88}, {"part": "Cp", "count": 1, "distances_Å": {"Co–C": [2.126, 2.17, 2.171, 2.237, 2.237]}, "Hirshfeld_charge_e": -0.22, "Hirshfeld_spin": 0.11}, {"part": "CNMe", "count": 1, "distances_Å": {"Co–C": 1.853}, "Hirshfeld_charge_e": 0.12, "Hirshfeld_spin": 0.01}], "angles_degrees": {"C–Co–Cp": [140]}, "zero_point_energy_eV": 3.587, "atoms_Å": "Co 0.000 0.000 0.000; C 1.356 -0.038 1.695; C 1.010 1.324 1.494; C 1.440 1.701 0.186; C 2.051 0.572 -0.420; C 1.999 -0.517 0.508; H 1.174 -0.617 2.601; H 0.503 1.967 2.213; H 1.320 2.684 -0.270; H 2.495 0.543 -1.416; H 2.436 -1.506 0.366; C -1.707 0.609 -0.386; N -2.755 1.075 -0.596; C -4.016 1.677 -0.835; H -4.498 1.929 0.121; H -3.885 2.596 -1.425; H -4.662 0.983 -1.391"}}, {"species": "CoCp(CNMe)⁺", "spin": "quartet", "⟨S²⟩_in_ωB97M-V": 3.76, "spins_relaxed": ["doublet", "quartet"], "electronic_energies_of_other_low_spins_over_this_one_eV": {"doublet": {"ωB97M-V": 0.39, "PBE0-D3(BJ)": 0.42, "r²SCAN-D4": 0.11, "B2GP-PLYP-D3(BJ)": 0.47, "note": "This is a mixture of spins (⟨S²⟩ is 0.94 in ωB97M-V), so the pure doublet's gap may differ much."}}, "starts_relaxed": {"by the learned potential": 60, "by DFT": 4}, "in_ωB97X-D3(BJ)": {"parts": [{"part": "Co", "count": 1, "Hirshfeld_charge_e": 0.43, "Hirshfeld_spin": 2.56}, {"part": "Cp", "count": 1, "distances_Å": {"Co–C": [2.123, 2.124, 2.197, 2.198, 2.25]}, "Hirshfeld_charge_e": 0.19, "Hirshfeld_spin": 0.39}, {"part": "CNMe", "count": 1, "distances_Å": {"Co–C": 2.005}, "Hirshfeld_charge_e": 0.38, "Hirshfeld_spin": 0.05}], "angles_degrees": {"C–Co–Cp": [144]}, "zero_point_energy_eV": 3.617, "atoms_Å": "Co 0.000 0.000 0.000; C 1.021 -0.326 1.919; C 0.970 1.081 1.718; C 1.637 1.377 0.498; C 2.117 0.150 -0.058; C 1.734 -0.908 0.825; H 0.593 -0.868 2.764; H 0.484 1.804 2.374; H 1.765 2.369 0.063; H 2.701 0.044 -0.973; H 1.974 -1.965 0.703; C -1.924 0.523 -0.215; N -3.023 0.836 -0.322; C -4.394 1.225 -0.455; H -4.808 1.403 0.546; H -4.440 2.144 -1.055; H -4.942 0.416 -0.956"}}, {"species": "CoCp(CNMe)⁻", "spin": "doublet", "⟨S²⟩_in_ωB97M-V": 1.29, "spins_relaxed": ["doublet", "quartet"], "starts_relaxed": {"by the learned potential": 56, "by DFT": 6}, "in_ωB97X-D3(BJ)": {"parts": [{"part": "Co", "count": 1, "Hirshfeld_charge_e": -0.03, "Hirshfeld_spin": 1.55}, {"part": "Cp", "count": 1, "distances_Å": {"Co–C": [2.198, 2.204, 2.296, 2.305, 2.387]}, "Hirshfeld_charge_e": -0.5, "Hirshfeld_spin": 0.05}, {"part": "CNMe", "count": 1, "distances_Å": {"Co–C": 1.775}, "Hirshfeld_charge_e": -0.47, "Hirshfeld_spin": -0.59}], "angles_degrees": {"C–Co–Cp": [160]}, "zero_point_energy_eV": 3.5, "atoms_Å": "Co 0.000 0.000 0.000; C 1.503 -0.473 1.682; C 1.303 0.932 1.769; C 1.662 1.498 0.515; C 2.125 0.452 -0.336; C 2.025 -0.776 0.392; H 1.290 -1.199 2.469; H 0.886 1.471 2.622; H 1.598 2.554 0.248; H 2.513 0.575 -1.349; H 2.320 -1.765 0.037; C -1.760 -0.028 -0.221; N -2.994 -0.044 -0.340; C -3.726 0.998 -1.048; H -4.430 1.502 -0.362; H -3.054 1.763 -1.485; H -4.328 0.554 -1.862"}}], "notes_on_the_results": {"doubts": ["ωB97M-V lies 0.33 eV outside the other functionals' range for e⁻ + CoCp(CNMe) → CoCp + CNMe⁻ (as loosely held pieces), so the main value is unsure. In smaller compounds of transition metals where it did so, CCSD(T) usually lay towards the others.", "The double hybrid lies 0.87 eV outside the other functionals' range for e⁻ + CoCp(CNMe) → Co(CNMe)⁻ + Cp. Either side may be wrong, as where one determinant describes a species badly.", "In ωB97M-V, CoCp(CNMe)⁻ is a mixture of spins (⟨S²⟩ is 1.29, against 0.75 for a pure doublet), and no energy is corrected for that.", "In ωB97M-V, Co(CNMe) is a mixture of spins (⟨S²⟩ is 1.44, against 0.75 for a pure doublet), and no energy is corrected for that.", "The methods disagree on the spin of Co(CNMe)⁻: the singlet is lower in B2GP-PLYP-D3(BJ), by up to 0.34 eV. The relaxed Co(CNMe)⁻ is taken as the triplet in every method.", "In ωB97M-V, Co(CNMe)⁻ is a mixture of spins (⟨S²⟩ is 2.69, against 2.00 for a pure triplet), and no energy is corrected for that.", "CoCp⁻ keeps 1 imaginary mode, of up to 175i cm⁻¹, which pushing the atoms that way didn't remove.", "In the reference determinant of B2GP-PLYP-D3(BJ), CoCp(CNMe) at the anion's structure is a mixture of spins (⟨S²⟩ is 2.71, against 2.00 for a pure triplet), which makes B2GP-PLYP-D3(BJ) less sure.", "In B2GP-PLYP-D3(BJ), CoCp(CNMe) at the anion's structure slid away from the electronic state that it started in."]}, "run_times": ["ωB97X-D3(BJ) relaxations of a neutral species, with its vibrations, and its single points in four functionals and with spin–orbit coupling, and its ions at that structure, its Hartree–Fock orbitals and its dipole in small fields, in PySCF, 2 runs (11 to 17 atoms): 2,446 to 3,875 s each on 8 vCPUs (AMD EPYC, Intel Xeon).", "search over the ions' shapes, conformers and spins, with the learned potential OrbMol-v2, 5 runs (6 to 17 atoms): 18 to 150 s each on 4 vCPUs (AMD EPYC, Intel Xeon).", "ωB97X-D3(BJ) relaxations of a cation, with its vibrations, and its single points in four functionals and with spin–orbit coupling, in PySCF, 2 runs (11 to 17 atoms): 1,313 to 2,150 s each on 8 vCPUs (AMD EPYC, Intel Xeon).", "ωB97X-D3(BJ) relaxations of an anion, with its vibrations, and its single points in four functionals and with spin–orbit coupling, in PySCF, 2 runs (11 to 17 atoms): 2,726 to 4,052 s each on 8 vCPUs (AMD EPYC, Intel Xeon).", "search over shapes, conformers and spins, with the learned potential OrbMol-v2 (7 atoms): 37 s on 4 vCPUs (AMD EPYC).", "ωB97X-D3(BJ) relaxations of a neutral species, with its vibrations, and its single points in four functionals and with spin–orbit coupling, and its ions at that structure, its Hartree–Fock orbitals and its dipole in small fields, in PySCF, 3 runs (6 to 10 atoms): 98 to 1,119 s each on 4 vCPUs (AMD EPYC).", "ωB97X-D3(BJ) relaxations of a cation, with its vibrations, and its single points in four functionals and with spin–orbit coupling, in PySCF, 3 runs (6 to 10 atoms): 166 to 537 s each on 4 vCPUs (AMD EPYC).", "ωB97X-D3(BJ) relaxations of an anion, with its vibrations, and its single points in four functionals and with spin–orbit coupling, in PySCF, 3 runs (6 to 10 atoms): 338 to 1,597 s each on 4 vCPUs (AMD EPYC)."]}